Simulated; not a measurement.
{"formula": "Pt5Sn", "space_group": "R32", "property": "Mössbauer parameters", "of": {"nucleus": "119Sn"}, "method": {"name": "r²SCAN", "program": "dft", "known_error": "In our tests its isomer shifts missed 27 measured ones by 0.12 mm/s on average, and its splittings were typically a quarter off, and too large for tin(II)."}, "notes": ["The parameters are for atoms at rest. Velocities are for the γ ray of 23.87 keV. The splitting has the sign of eQVzz, for the excited level's tabulated quadrupole moment Q of −132 mb (Stone, IAEA, INDC(NDS)-0833, 2021).", "The isomer shift is against CaSnO₃ or SnO₂, from the density at the nucleus by a straight line that is fitted to the measured shifts of 27 sites. How well it ranks similar crystals hasn't been tested.", "Spin–orbit coupling is left out, which can move the gradients at and beside Pt and Sn. In our tests it moved some heavy elements' by next to nothing, and Bi's in Bi₂Se₃ by over half."], "caution": "The crystal's structure or ground state is in some doubt; see the notes after the results.", "structure": {"cell": {"a": 4.839, "c": 14.212}, "sites": [["Pt", "6c", 0, 0, 0.1674], ["Pt", "9d", 0.6695, 0, 0], ["Sn", "3b", 0, 0, 0.5]], "relaxed_in": "r²SCAN", "starting_structure": "a calculated one from the Alexandria database"}, "values": {"sites": {"Sn": {"isomer_shift_mm_per_s": 1.15, "quadrupole_splitting_mm_per_s": -0.61, "Vzz_1e21_V_per_m2": 7.4, "asymmetry": 0, "Vzz_axis": "along c"}}}, "ground_state": {"method": "r²SCAN", "program": "dft", "energy_above_hull_meV_per_atom": 69, "magnetic_order": "none"}, "notes_on_the_results": {"notes": ["By Löwdin's projections, Sn's valence shell holds 1.33 s and 2.73 p electrons, of which the p orbital along the axis of Vzz holds 0.87 electrons, and the two across it 0.93 each on average. These counts move charge from anions to cations, so they compare only between sites with like neighbours, and to about 0.03 electron. In our tests an imbalance of under 0.2 electron followed the gradient poorly. In a few test crystals an s electron was worth about +3.6 mm/s of shift, and a p electron −0.4.", "The remaining notes are on the crystal's structure and ground state.", "Another structure of this formula, one from Alexandria in space group Cmmm, lies 40 meV per atom below the crystal."]}, "run_times": {"this_property": ["r²SCAN single point with electric field gradients (6 atoms, 17×17×17 k-mesh): 32 s on 16 vCPUs (Intel Xeon).", "r²SCAN single point with electric field gradients (6 atoms, 13×13×13 k-mesh): 75 s on 4 vCPUs (Intel Xeon).", "r²SCAN single point (6 atoms, 1,024 k-points): 71 s on 4 vCPUs (Intel Xeon).", "Together these used 18 vCPU-minutes."]}}